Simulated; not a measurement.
{"formula": "CaMg2Bi2", "space_group": "P-3m1", "property": "point defect", "of": {"defect": "O on Bi's site"}, "method": {"name": "HSE06 supercell at one k-point, with the atoms held where r²SCAN+rVV10 left them after a search in PBEsol, and corrected for its size", "program": "VASP 6.6.1, with our DFT code for the band gap and the permittivities, and pydefect 0.10.1 for the correction", "known_error": "Twenty donors' levels were 0.13 eV from measured ones on average, but the eight deeper than 0.1 eV were 0.3 off and the worst 1.2."}, "notes": ["Charges from +1 to −1 were calculated, in a supercell of 50 atoms whose images lie 11.2 Å apart. There, at one mean-value k-point, away from Γ, VASP relaxed nine defect structures with PBEsol, and then, with r²SCAN+rVV10, the best at each charge that the defect held. A relaxation stops, often at its first step in the second functional, once it is predicted to gain under 4 meV more in the first or 8 meV in the second, and that gain is counted. One that runs out of steps may have up to 50 meV left. The size correction (after Kumagai and Oba) uses a static permittivity of 16.1 to 18.0 by axis.", "Only the nearest neighbours are listed, so longer bonds may be left out.", "The remaining notes are on the crystal's structure and ground state.", "The ground state's two gaps alone don't show whether spin–orbit coupling has inverted the bands.", "Without spin–orbit coupling, the gap in r²SCAN+rVV10 of a compound of Pb, Bi or Po can be far wider than the real one, as it is in PbTe and Bi₂Te₃.", "With spin–orbit coupling a gap in r²SCAN+rVV10 is usually too narrow, unless the bands are inverted, so it needn't be nearer the real one than the gap without."], "structure": {"cell": {"a": 4.735, "c": 7.652}, "sites": [["Ca", "1a", 0, 0, 0], ["Mg", "2d", "1/3", "2/3", 0.3715], ["Bi", "2d", "1/3", "2/3", 0.7591]], "relaxed_in": "r²SCAN+rVV10", "starting_structure": "a measured one from the Crystallography Open Database"}, "values": {"host_band_gap_eV": 1.12, "stable_charges": [1, 0, -1], "transition_levels": [{"charges": "+1/0", "above_valence_band_eV": 0.57, "below_conduction_band_eV": 0.54}, {"charges": "0/-1", "above_valence_band_eV": 0.81, "below_conduction_band_eV": 0.31}]}, "ground_state": {"method": "r²SCAN+rVV10", "program": "our DFT code", "energy_above_hull_meV_per_atom": 0, "magnetic_order": "none"}, "notes_on_the_results": {"notes": ["VASP then ran HSE06 on three of the defect's structures and on the perfect cell, with the atoms held. Those are the states that were stable in r²SCAN or might become so, and the hybrid hasn't tested any other charge. The valence-band top is the perfect cell's highest level, moved by r²SCAN's step from its k-point to the true top, and the gap of 1.1 eV is HSE06's by our DFT code. These values leave out spin–orbit coupling, which narrows the ground state's gap by 0.58 eV.", "As the Fermi level rises through the gap, the defect's charge goes from +1 to 0, then −1. (+1/0) lies 0.57 eV above the valence-band top and 0.54 eV below the conduction-band bottom. (0/−1) lies 0.81 eV above the valence-band top and 0.31 eV below the conduction-band bottom.", "Counting from the valence-band top, the study from r²SCAN+rVV10's energies, in the same gap, has (+1/0) at 0.53 eV; (0/−1) at 0.83 eV.", "At a charge of +1, it has 4 Mg at 2.04 to 2.09 Å, where Bi had 4 Mg at 2.91 to 2.97 Å and 3 Ca at 3.30 Å (of which 3 Ca are now 4.42 Å away), and lies 1.2 Å off the site. At a charge of 0, with one unpaired electron and 57% of the atoms' spin on one O, three Ca, one Mg and three Bi, it has 4 Mg at 2.00 to 2.05 Å, where Bi had 4 Mg at 2.91 to 2.97 Å and 3 Ca at 3.30 Å (of which 3 Ca are now 4.36 Å away), and lies 1.3 Å off the site, and 3 Mg atoms have moved 0.7 Å towards the defect's site. At a charge of −1, it has 4 Mg at 1.96 to 2.04 Å, where Bi had 4 Mg at 2.91 to 2.97 Å and 3 Ca at 3.30 Å (of which 3 Ca are now 4.29 to 4.45 Å away), and lies 1.4 Å off the site, and 2 Mg atoms have moved 0.9 to 1.0 Å towards the defect's site."]}, "run_times": {"this_property": ["Our DFT code, r²SCAN single point, 2 runs (5 atoms): 6 s (75 k-points) and 9 s (288 k-points) on 4 vCPUs (Intel Xeon).", "Our DFT code, r²SCAN single point with band energies, 3 runs (5 atoms): from 6 s (75 k-points, bands at 25 k-points) to 10 s (75 k-points, bands at 68 k-points) on 4 vCPUs, summing to 22 s.", "Our DFT code, HSE06 single point (5 atoms, 144 k-points): 21 s on 16 vCPUs (AMD EPYC).", "Our DFT code, r²SCAN DFPT Γ-point phonons, permittivity and Born charges with their ground state (5 atoms, 196 k-points, further k-points of its own for the field's response): 39 s on 16 vCPUs (AMD EPYC).", "pydefect, finite-size charge corrections, 10 runs: 2 to 4 s each on 4 vCPUs, summing to 29 s.", "Its runs, timed or not, include those on the perfect crystal, and the semilocal search for the defect's structures."]}}